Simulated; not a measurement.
{"formula": "Ce2Pt8P", "space_group": "Amm2", "property": "phonon-limited electrical resistivity", "method": {"name": "An attempt at harmonic phonons and their coupling to the electrons by linear response in r²SCAN, without spin–orbit coupling", "program": "dft", "known_error": "In our tests, several metals that have been made had an imaginary phonon in PBEsol, and of the 48 that didn't, three had one in r²SCAN."}, "notes": ["The run wasn't on the structure given, but on the one to which it relaxes again in r²SCAN without moments.", "The remaining notes are on the crystal's structure and ground state.", "r²SCAN leaves the 4f electron of trivalent Ce at the Fermi level, which can make an insulator a metal. A partly filled 4f shell has several states in r²SCAN, and a calculation can end in one that is up to 0.1 eV per atom above the lowest.", "r²SCAN can give a metal moments that are too large, or that the real one lacks, and can choose the wrong order."], "caution": "The crystal's structure or ground state is in some doubt; see the notes after the results.", "structure": {"cell": {"a": 4.272, "b": 17.46, "c": 5.42}, "sites": [["Ce", "4d", 0, 0.1244, 0], ["Pt", "2a", 0, 0, 0.4898], ["Pt", "2b", 0.5, 0, 0.8636], ["Pt", "4d", 0, 0.2008, 0.5024], ["Pt", "4e", 0.5, 0.1097, 0.4949], ["Pt", "4e", 0.5, 0.247, 0.7592], ["P", "2b", 0.5, 0, 0.2717]], "relaxed_in": "r²SCAN", "starting_structure": "a calculated one from the Materials Project"}, "values": {"resistivity_300K_microohm_cm": null}, "ground_state": {"method": "r²SCAN", "program": "dft", "energy_above_hull_meV_per_atom": 0, "magnetic_order": "ferromagnetic", "kind_of_order_is_decided_in_this_method": false}, "notes_on_the_results": {"notes": ["No value is given. The ground state has moments, which a run in PBEsol didn't keep, and this calculation is of the crystal without them. r²SCAN treats the f electrons of Ce as ordinary band electrons, which is wrong where they are nearly localised.", "In r²SCAN it has an imaginary harmonic phonon, of 37.3i meV at q = (0, 1, 0.33) in the reciprocal axes of the cell that is given. The crystal may distort, or be held by its atoms' own motion, or the functional may be wrong. In that phonon, Ce has 90% of the atoms' mean square displacement. That displacement is 100% along a. Of the mean square motion between Ce and its nearest neighbours (Pt), 28% is along the bonds and the rest across them.", "The remaining notes are on the crystal's structure and ground state.", "The magnetic order is undecided, since the lowest states are too close to rank with confidence."]}, "run_times": {"this_property": ["r²SCAN single point, 2 runs (11 atoms): 16 s (48 k-points) and 65 s (432 k-points) on 4 vCPUs (Intel Xeon).", "r²SCAN relaxation (11 atoms, 224 k-points, 6 steps): 11 s on 16 vCPUs (AMD EPYC).", "r²SCAN DFPT electron–phonon coupling with its ground state, Boltzmann resistivity and Eliashberg equations, stopped early after an imaginary phonon (11 atoms, 243 k-points, 9-point q-mesh): 55 min on 60 vCPUs (Intel Xeon).", "Together these used 55 vCPU-hours."]}}